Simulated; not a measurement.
{"formula": "La2Pd3Zn4Ga", "space_group": "P-4m2", "property": "orbital make-up of the electronic states", "method": {"name": "r²SCAN, with Löwdin's projections of the states", "program": "our DFT code", "known_error": "In our tests on 61 crystals, our DFT code and VASP agreed within 0.05 eV on a centre and 1 point on a share nine times in ten, but another choice of orbitals often changes a share by 10 to 60% of itself, and typically moves a centre by 0.1 eV, or by 0.3 for an early metal's d and 0.7 for a metal's p."}, "notes": ["Our DFT code projects the states on free atoms' orbitals, made orthogonal by Löwdin's method, and our own script averages over energy, so counts and shares are approximate.", "A shell's centre is the mean energy of the middle 80% of its filled states, over all its element's atoms, and its marks are the means around their 10% and 90% points. Its count includes its share of the bonds, so a formally empty shell has one too.", "In our tests against measurement (in arXiv:1505.05245 and arXiv:2007.11150), r²SCAN put the d states of Zn and Cd 1.6 to 3.2 eV too high.", "Energies are from the Fermi level, and states are counted down to −12 eV, or −17 for La 5d, Zn 3d, Ga 4s and Ga 4p. A shell may have gaps between its marks, so its centre is a mean and needn't be a level. Weight in a distant band can pull a mark far out, and the centre too.", "Densities of states are of both spins, and are converged to about 5%, except beside narrow peaks and in dips. Those at the Fermi level are averaged over about 0.1 eV, so beside a steep edge they take in its tail.", "The rest of the states lies in shells that aren't named, such as most elements' outer s, or in no orbital, as between the atoms. Most metals' empty p shells aren't projected on, so their neighbours' counts and shares take in part of that weight.", "The d shell of La is wide enough to take in part of the neighbours' states, so its weight in the filled states and at the Fermi level can be too high.", "The f shell of La is empty in the free atom, so its count is mixed in from other states, and its weight in the filled states and at the Fermi level depends much on the projection."], "structure": {"cell": {"a": 4.267, "c": 10.676}, "sites": [["La", "2g", 0, 0.5, 0.2453], ["Pd", "1a", 0, 0, 0], ["Pd", "2g", 0, 0.5, 0.631], ["Zn", "1c", 0.5, 0.5, 0.5], ["Zn", "1d", 0, 0, 0.5], ["Zn", "2g", 0, 0.5, 0.8689], ["Ga", "1b", 0.5, 0.5, 0]], "relaxed_in": "r²SCAN", "starting_structure": "a calculated one from the Alexandria database"}, "values": {"filled_shells": {"La 5d": {"electrons_per_atom": 2.2, "centre_eV": -2.38, "lower_mark_eV": -6.0, "upper_mark_eV": -0.3}, "La 4f": {"electrons_per_atom": 0.2, "centre_eV": -1.72, "lower_mark_eV": -4.7, "upper_mark_eV": -0.2}, "Pd 4d": {"electrons_per_atom": 9.5, "centre_eV": -3.23, "lower_mark_eV": -4.7, "upper_mark_eV": -2.2}, "Zn 3d": {"electrons_per_atom": 10.0, "centre_eV": -7.38, "lower_mark_eV": -7.6, "upper_mark_eV": -7.1}, "Ga 4s": {"electrons_per_atom": 1.4, "centre_eV": -6.33, "lower_mark_eV": -8.6, "upper_mark_eV": -1.6}, "Ga 4p": {"electrons_per_atom": 2.8, "centre_eV": -2.61, "lower_mark_eV": -6.1, "upper_mark_eV": -0.4}}, "states_at_the_fermi_level_per_eV_per_atom": 0.53, "mean_states_per_eV_per_atom_in_ranges_from_the_fermi_level": {"−1.5 to 0 eV": 0.42, "−0.3 to 0 eV": 0.48, "0 to 0.3 eV": 0.56, "0 to 1.5 eV": 0.58}, "shares_at_the_fermi_level_percent": {"La 5d": 36, "Ga 4p": 12, "Pd 4d": 9, "La 4f": 4, "Ga 4s": 1, "Zn 3d": 1, "the rest": 36}, "states_at_the_fermi_level_per_eV_per_atom_of_its_element": {"La 5d": 0.97, "La 4f": 0.11, "Pd 4d": 0.17, "Zn 3d": 0.011, "Ga 4s": 0.059, "Ga 4p": 0.67}}, "ground_state": {"method": "r²SCAN", "program": "our DFT code", "energy_above_hull_meV_per_atom": 51, "magnetic_order": "none"}, "notes_on_the_results": {"notes": ["Within 1.5 eV of the Fermi level the density of states, per eV and atom and averaged over about 0.1 eV, is highest (0.76) at +0.70 eV. Within 1.5 eV of the Fermi level it is lowest (0.33) at −0.90 eV."]}, "run_times": {"this_property": ["Our DFT code, r²SCAN single point with density of states (10 atoms, 256 k-points, 1,350-point k-mesh for the density of states): 29 s on 16 vCPUs (AMD EPYC)."]}}